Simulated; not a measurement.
{"formula": "TiMnNiAl", "space_group": "F-43m", "property": "Bader charges", "method": {"name": "r²SCAN, with Bader's analysis of the density", "program": "our DFT code", "known_error": "In our tests on over 100 crystals, our DFT code's and VASP's mean charges of an element differed by 0.01 e in the median, and by about 0.3 e at most, in perchlorates, where our DFT code's match a calculation with all the electrons."}, "notes": ["A Bader charge is not an oxidation state: in a salt it's usually smaller, and in an alloy it also counts how the atoms share the space.", "Our own script averages the atoms' charges, and gives any maximum of the density on a bond between two like atoms of a non-metal or metalloid to those atoms.", "Electrons between the atoms, as in an electride, count as an atom's unless the density has a maximum there."], "caution": "The crystal's structure or ground state is in some doubt; see the notes after the results.", "values": {"mean_charges_e": {"Ti": 1.32, "Mn": -1.15, "Ni": -1.73, "Al": 1.57}, "mean_basin_volumes_Å3": {"Ti": 9.3, "Mn": 16.2, "Ni": 17.3, "Al": 6.9}}, "structure": {"cell": {"a": 5.836}, "sites": [["Ti", "4a", 0, 0, 0], ["Mn", "4c", 0.25, 0.25, 0.25], ["Ni", "4d", 0.75, 0.75, 0.75], ["Al", "4b", 0.5, 0.5, 0.5]], "relaxed_in": "r²SCAN", "starting_structure": "a calculated one from the Open Quantum Materials Database"}, "ground_state": {"method": "r²SCAN", "program": "our DFT code", "energy_above_hull_meV_per_atom": 78, "magnetic_order": "none"}, "notes_on_the_results": {"notes": ["The remaining notes are on the crystal's structure and ground state.", "The ground state's bands, in r²SCAN, touch or overlap only slightly, and that functional can close a real gap."]}, "run_times": {"this_property": ["Our DFT code, r²SCAN single point with Bader charges (4 atoms, 16×16×16 k-mesh): 15 s on 4 vCPUs (AMD EPYC)."]}}